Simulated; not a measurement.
{"formula": "Ti4NiAl11", "space_group": "P4mm", "property": "orbital make-up of the electronic states", "method": {"name": "r²SCAN, with Löwdin's projections of the states", "program": "our DFT code", "known_error": "In our tests on 61 crystals, our DFT code and VASP agreed within 0.05 eV on a centre and 1 point on a share nine times in ten, but another choice of orbitals often changes a share by 10 to 60% of itself, and typically moves a centre by 0.1 eV, or by 0.3 for an early metal's d and 0.7 for a metal's p."}, "notes": ["Our DFT code projects the states on free atoms' orbitals, made orthogonal by Löwdin's method, and our own script averages over energy, so counts and shares are approximate.", "A shell's centre is the mean energy of the middle 80% of its filled states, over all its element's atoms, and its marks are the means around their 10% and 90% points. Its count includes its share of the bonds, so a formally empty shell has one too.", "Energies are from the Fermi level, and states are counted down to −12 eV, or −17 for Ti 3d and Al 3p. A shell may have gaps between its marks, so its centre is a mean and needn't be a level. Weight in a distant band can pull a mark far out, and the centre too.", "Densities of states are of both spins, and are converged to about 5%, except beside narrow peaks and in dips. Those at the Fermi level are averaged over about 0.1 eV, so beside a steep edge they take in its tail.", "The rest of the states lies in shells that aren't named, such as most elements' outer s, or in no orbital, as between the atoms. Most metals' empty p shells aren't projected on, so their neighbours' counts and shares take in part of that weight.", "The remaining notes are on the crystal's structure and ground state.", "r²SCAN can give a metal moments that are too large, or that the real one lacks, and can choose the wrong order."], "caution": "The crystal's structure or ground state is in some doubt; see the notes after the results.", "values": {"filled_shells": {"Ti 3d": {"electrons_per_atom": 3.1, "centre_eV": -1.77, "lower_mark_eV": -4.6, "upper_mark_eV": -0.3}, "Ni 3d": {"electrons_per_atom": 8.8, "centre_eV": -2.25, "lower_mark_eV": -3.5, "upper_mark_eV": -1.0}, "Al 3p": {"electrons_per_atom": 2.2, "centre_eV": -3.82, "lower_mark_eV": -7.9, "upper_mark_eV": -1.1}}, "states_at_the_fermi_level_per_eV_per_atom": 0.32, "mean_states_per_eV_per_atom_in_ranges_from_the_fermi_level": {"−1.5 to 0 eV": 0.54, "−0.3 to 0 eV": 0.36, "0 to 0.3 eV": 0.42, "0 to 1.5 eV": 0.52}, "shares_at_the_fermi_level_percent": {"Ti 3d": 59, "Al 3p": 21, "Ni 3d": 8, "the rest": 11}, "states_at_the_fermi_level_per_eV_per_atom_of_its_element": {"Ti 3d": 0.77, "Ni 3d": 0.42, "Al 3p": 0.1}}, "structure": {"cell": {"a": 3.879, "c": 16.181}, "sites": [["Ti", "1a", 0, 0, 0], ["Ti", "1a", 0, 0, 0.2404], ["Ti", "1b", 0.5, 0.5, 0.4984], ["Ti", "1b", 0.5, 0.5, 0.7315], ["Ni", "1a", 0, 0, 0.4951], ["Al", "1a", 0, 0, 0.7396], ["Al", "1b", 0.5, 0.5, 0.2534], ["Al", "1b", 0.5, 0.5, 0.9939], ["Al", "2c", 0.5, 0, 0.1213], ["Al", "2c", 0.5, 0, 0.3793], ["Al", "2c", 0.5, 0, 0.6095], ["Al", "2c", 0.5, 0, 0.8659]], "relaxed_in": "r²SCAN", "starting_structure": "a calculated one from the Materials Project"}, "ground_state": {"method": "r²SCAN", "program": "our DFT code", "energy_above_hull_meV_per_atom": 58, "magnetic_order": "antiferromagnetic", "kind_of_order_is_decided_in_this_method": false}, "notes_on_the_results": {"notes": ["Within 1.5 eV of the Fermi level the density of states, per eV and atom and averaged over about 0.1 eV, is highest (0.99) at the upper end of that range. Within 1.5 eV of the Fermi level it is lowest (0.32) at the Fermi level.", "The remaining notes are on the crystal's structure and ground state.", "The magnetic order is undecided, since the lowest states are too close to rank with confidence."]}, "run_times": {"this_property": ["Our DFT code, r²SCAN single point with density of states (32 atoms, 243 k-points, 867-point k-mesh for the density of states, spin-polarised): 2.5 min on 16 vCPUs (AMD EPYC)."]}}